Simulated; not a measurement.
{"material": "amorphous Ta₀.₈Hf₀.₂O₂.₄ on GaN", "family": "amorphous insulators on GaN and silicon carbide", "design": {"channel": "GaN", "host": "Ta", "guest": "Hf", "share": 0.2, "nitrogen": 0}, "what": "one cell of amorphous Ta₀.₈Hf₀.₂O₂.₄", "formula": "Hf6Ta24O72", "method": "Quenched from the melt with the learned potential PET-MAD, which also gave the vibrations, and relaxed with its cell in r²SCAN (our DFT code). The gap with vibrations is from one snapshot, so its difference from the gap at rest is noisy. A gap is at Γ. It passes over one filled level for every 20 anions, and up to as many empty ones that are spread over fewer than ten atoms. The optical permittivity is from r²SCAN in VASP.", "check_against_measurements": {"summary": "Barriers for holes were compared with 18 photoemission values from three groups, mostly of simple oxides on GaN. A change of insulator within one group's values was 0.63 eV off, against 1.03 eV for predicting no change, but among the metal oxides alone it was hardly better than predicting no change. Barriers for electrons failed the same check (1.6 eV off, no better than no change), and oxynitrides, the interface's own dipole and the other properties are unchecked.", "properties": {"barrier for holes": {"bar": "missed, with an error in a change of 0.63 eV, where 0.5 was allowed and predicting no change gives 1.03", "least_change_taken_as_resolved": "0.65 eV"}}, "failed": {"barrier for electrons": "an error in a change of 1.63 eV, against a bar of 0.50 and 1.60 for predicting no change"}}, "known_limit": "Against 12 measured cases on GaN and SiC, ten of this method's conduction edges were within about 0.8 eV, as often high as low. MgO's was about 3 eV too low, and that of an oxide of Al and Ti 1.5 eV too high. So a change in the barrier for electrons between insulators was no better than predicting none.", "caveats": ["By our own rule, a cell is partly crystallised if its cations' strongest Bragg peak is over half a perfect crystal's. Glassy ones have 0.15 to 0.4 of it, and some lie between.", "The hybrid's gaps of these glasses can miss those of real films by about 2 eV either way. Silica's is 9.9 eV against a measured 8.9 (Afanas'ev and Stesmans, 2000), and MgO's barriers on GaN are 2.3 eV for holes and 0.1 for electrons, against a measured 1.2 and 2.8 (Supardan and colleagues, 2019)."], "quench_ps": 13.8, "partly_crystallised": false, "density_g_cm3": 7.332, "optical_permittivity_zz": 3.862, "gap_ev": {"r2scan": 4.076, "hse06": 5.152, "dielectric_dependent_pbe0": 6.003, "dielectric_dependent_pbe0_with_vibrations": 5.873}, "cations": {"Hf": {"anions_around": 6.667, "median_bond_angstrom": 2.093}, "Ta": {"anions_around": 5.583, "median_bond_angstrom": 1.949}}, "largest_force_left_ev_angstrom": 0.04, "structure_from_learned_potential": {"lattice_angstrom": [[11.43, 0.0, 0.0], [0.0, 11.43, 0.0], [0.0, 0.0, 11.43]], "sites_fractional": [["O", 0.7506, 0.1911, 0.845], ["Ta", 0.5849, 0.4705, 0.2206], ["Ta", 0.373, 0.9259, 0.3583], ["O", 0.5885, 0.3053, 0.165], ["Ta", 0.3794, 0.5629, 0.9948], ["O", 0.9112, 0.3568, 0.9847], ["O", 0.6536, 0.3995, 0.7185], ["Hf", 0.9916, 0.2741, 0.3872], ["O", 0.878, 0.5028, 0.7284], ["O", 0.3332, 0.1274, 0.564], ["Ta", 0.2157, 0.7318, 0.1712], ["O", 0.8917, 0.0314, 0.6209], ["O", 0.0811, 0.9191, 0.637], ["O", 0.7596, 0.4297, 0.1959], ["O", 0.6418, 0.0981, 0.2966], ["Ta", 0.1562, 0.7754, 0.5649], ["O", 0.4254, 0.4651, 0.2662], ["O", 0.0456, 0.0671, 0.0704], ["Ta", 0.6329, 0.0617, 0.9111], ["O", 0.038, 0.7279, 0.475], ["O", 0.4828, 0.971, 0.4754], ["Ta", 0.7777, 0.6565, 0.3952], ["O", 0.3862, 0.2699, 0.8108], ["O", 0.4321, 0.955, 0.698], ["O", 0.5153, 0.1474, 0.9805], ["O", 0.7292, 0.4709, 0.925], ["O", 0.185, 0.431, 0.7072], ["O", 0.305, 0.7835, 0.3171], ["O", 0.2871, 0.8812, 0.8855], ["O", 0.8333, 0.9818, 0.26], ["Ta", 0.1422, 0.2903, 0.7826], ["O", 0.3836, 0.3944, 0.043], ["Ta", 0.1857, 0.0921, 0.1835], ["O", 0.986, 0.2903, 0.7829], ["O", 0.8084, 0.2662, 0.6399], ["O", 0.8512, 0.7354, 0.2663], ["O", 0.0046, 0.3808, 0.2381], ["Ta", 0.181, 0.0601, 0.5818], ["O", 0.0377, 0.3991, 0.4873], ["Ta", 0.9042, 0.4379, 0.1223], ["O", 0.4047, 0.4872, 0.6493], ["O", 0.778, 0.9735, 0.7945], ["O", 0.6922, 0.834, 0.1419], ["O", 0.291, 0.0588, 0.3127], ["O", 0.6177, 0.3595, 0.374], ["Ta", 0.4877, 0.3769, 0.7333], ["Hf", 0.3526, 0.228, 0.9837], ["O", 0.6603, 0.0917, 0.5477], ["O", 0.9037, 0.5557, 0.3822], ["Ta", 0.8393, 0.7504, 0.1039], ["Ta", 0.4918, 0.0805, 0.6017], ["O", 0.2233, 0.6157, 0.5277], ["Ta", 0.2661, 0.5815, 0.6982], ["O", 0.6426, 0.5921, 0.3156], ["O", 0.9292, 0.8786, 0.0663], ["Ta", 0.2834, 0.4113, 0.2052], ["O", 0.1361, 0.7557, 0.028], ["O", 0.5541, 0.9187, 0.8947], ["Ta", 0.7587, 0.1121, 0.6786], ["O", 0.839, 0.2054, 0.1763], ["O", 0.0851, 0.1505, 0.4962], ["O", 0.1415, 0.7008, 0.7121], ["O", 0.5884, 0.0988, 0.7474], ["O", 0.7519, 0.0414, 0.0301], ["Ta", 0.6622, 0.9221, 0.2746], ["Ta", 0.885, 0.051, 0.1249], ["O", 0.7426, 0.7063, 0.9726], ["O", 0.2616, 0.076, 0.0232], ["Hf", 0.0795, 0.5528, 0.4104], ["O", 0.2697, 0.2455, 0.1664], ["Ta", 0.9254, 0.9115, 0.7383], ["Hf", 0.1427, 0.923, 0.9837], ["O", 0.5574, 0.5559, 0.0779], ["Hf", 0.8221, 0.3559, 0.8222], ["Ta", 0.7013, 0.244, 0.2701], ["Ta", 0.6329, 0.5986, 0.9167], ["O", 0.1123, 0.6492, 0.2636], ["O", 0.4942, 0.9215, 0.2477], ["O", 0.1885, 0.2915, 0.9348], ["O", 0.3628, 0.6955, 0.1], ["Ta", 0.4225, 0.8345, 0.8167], ["O", 0.9183, 0.5978, 0.0874], ["O", 0.6576, 0.6498, 0.7558], ["Ta", 0.7941, 0.6267, 0.6701], ["O", 0.6757, 0.8166, 0.3897], ["O", 0.3708, 0.7208, 0.7032], ["O", 0.4973, 0.4814, 0.8706], ["O", 0.8134, 0.7302, 0.5393], ["Hf", 0.69, 0.3548, 0.5374], ["O", 0.8152, 0.2726, 0.4072], ["O", 0.0216, 0.95, 0.8596], ["O", 0.5256, 0.2692, 0.5966], ["O", 0.1871, 0.9147, 0.1666], ["O", 0.2502, 0.9106, 0.504], ["O", 0.7269, 0.5285, 0.5353], ["O", 0.2324, 0.534, 0.1083], ["O", 0.4786, 0.6963, 0.9114], ["O", 0.2774, 0.5723, 0.8693], ["O", 0.2035, 0.4395, 0.3386], ["O", 0.1707, 0.1334, 0.7297], ["O", 0.0652, 0.1501, 0.2736], ["O", 0.8896, 0.7528, 0.7437]]}, "structure_after_r2scan": {"lattice_angstrom": [[11.41, -0.191, -0.131], [-0.191, 11.109, 0.093], [-0.131, 0.093, 11.737]], "sites_fractional": [["O", 0.7461, 0.2003, 0.8385], ["Ta", 0.5837, 0.4729, 0.2174], ["Ta", 0.3761, 0.9213, 0.3634], ["O", 0.5803, 0.3031, 0.1688], ["Ta", 0.3813, 0.5685, 0.9996], ["O", 0.9135, 0.3636, 0.9861], ["O", 0.6536, 0.4106, 0.7124], ["Hf", 0.9858, 0.2606, 0.3743], ["O", 0.8822, 0.5085, 0.7262], ["O", 0.3297, 0.1309, 0.5563], ["Ta", 0.213, 0.7253, 0.1689], ["O", 0.8829, 0.0299, 0.616], ["O", 0.0758, 0.9156, 0.6307], ["O", 0.7574, 0.4319, 0.1943], ["O", 0.6464, 0.0944, 0.2955], ["Ta", 0.1496, 0.7701, 0.5623], ["O", 0.4265, 0.4725, 0.2626], ["O", 0.0564, 0.0733, 0.0539], ["Ta", 0.6476, 0.0641, 0.9098], ["O", 0.034, 0.7229, 0.4671], ["O", 0.4831, 0.9712, 0.4875], ["Ta", 0.7843, 0.6536, 0.3976], ["O", 0.3927, 0.2637, 0.8117], ["O", 0.4134, 0.9699, 0.7071], ["O", 0.5289, 0.1495, 0.9706], ["O", 0.7272, 0.473, 0.9221], ["O", 0.1744, 0.4277, 0.713], ["O", 0.3042, 0.7789, 0.3144], ["O", 0.2887, 0.8825, 0.8955], ["O", 0.837, 0.9854, 0.2552], ["Ta", 0.1363, 0.281, 0.7858], ["O", 0.38, 0.3954, 0.0496], ["Ta", 0.1863, 0.0866, 0.1797], ["O", 0.9802, 0.2771, 0.7985], ["O", 0.8128, 0.2788, 0.6427], ["O", 0.856, 0.7367, 0.2694], ["O", 0.0172, 0.382, 0.237], ["Ta", 0.1783, 0.0578, 0.5708], ["O", 0.0413, 0.3825, 0.4751], ["Ta", 0.9044, 0.4315, 0.1264], ["O", 0.3963, 0.4924, 0.6589], ["O", 0.7902, 0.9829, 0.7997], ["O", 0.6913, 0.8275, 0.1435], ["O", 0.2923, 0.051, 0.3091], ["O", 0.6189, 0.3577, 0.3712], ["Ta", 0.4877, 0.3854, 0.738], ["Hf", 0.365, 0.2293, 0.9809], ["O", 0.6581, 0.1281, 0.546], ["O", 0.9021, 0.5454, 0.3827], ["Ta", 0.8419, 0.7527, 0.1106], ["Ta", 0.4876, 0.0877, 0.6038], ["O", 0.2191, 0.614, 0.5346], ["Ta", 0.2588, 0.5833, 0.7094], ["O", 0.6483, 0.5938, 0.3126], ["O", 0.935, 0.8861, 0.075], ["Ta", 0.2784, 0.4151, 0.2118], ["O", 0.1302, 0.7481, 0.0288], ["O", 0.5618, 0.9169, 0.8914], ["Ta", 0.7617, 0.1191, 0.6774], ["O", 0.8443, 0.2218, 0.1799], ["O", 0.0838, 0.1375, 0.4734], ["O", 0.1331, 0.6953, 0.7108], ["O", 0.5981, 0.0843, 0.739], ["O", 0.7664, 0.0564, 0.0306], ["Ta", 0.6686, 0.918, 0.2728], ["Ta", 0.9025, 0.0625, 0.1309], ["O", 0.7493, 0.7123, 0.9747], ["O", 0.2768, 0.0747, 0.0367], ["Hf", 0.0808, 0.5464, 0.4084], ["O", 0.2556, 0.2481, 0.1797], ["Ta", 0.9256, 0.9108, 0.7356], ["Hf", 0.1421, 0.9195, 0.9831], ["O", 0.5603, 0.5601, 0.0758], ["Hf", 0.8261, 0.3657, 0.8254], ["Ta", 0.7024, 0.2471, 0.2693], ["Ta", 0.635, 0.6062, 0.9155], ["O", 0.1079, 0.6447, 0.2626], ["O", 0.4978, 0.9171, 0.2602], ["O", 0.1985, 0.2752, 0.9301], ["O", 0.3637, 0.7025, 0.0985], ["Ta", 0.4193, 0.8438, 0.8208], ["O", 0.9164, 0.5969, 0.0953], ["O", 0.6525, 0.6566, 0.7581], ["Ta", 0.78, 0.618, 0.6665], ["O", 0.6857, 0.8184, 0.3927], ["O", 0.3666, 0.7266, 0.7113], ["O", 0.4981, 0.4783, 0.8753], ["O", 0.8172, 0.7249, 0.5423], ["Hf", 0.6794, 0.3414, 0.5361], ["O", 0.8138, 0.2674, 0.406], ["O", 0.0303, 0.94, 0.8536], ["O", 0.5131, 0.2752, 0.601], ["O", 0.1804, 0.9082, 0.1653], ["O", 0.2472, 0.9063, 0.5015], ["O", 0.7203, 0.5242, 0.5304], ["O", 0.2284, 0.537, 0.1111], ["O", 0.4785, 0.6971, 0.9131], ["O", 0.2768, 0.5699, 0.8749], ["O", 0.2157, 0.4459, 0.3466], ["O", 0.1613, 0.1334, 0.7128], ["O", 0.0421, 0.1245, 0.2521], ["O", 0.8775, 0.7524, 0.7424]]}, "run_times": ["r²SCAN and HSE06 on the channel's crystal in our DFT code (4 atoms): 11 s on 16 vCPUs (Intel Xeon).", "melt, quench and vibrations of the glass with PET-MAD, 6 runs (102 atoms): 1,448 to 2,273 s each on 4 vCPUs (AMD EPYC).", "r²SCAN relaxation of the glass in our DFT code, 6 runs (102 atoms): 154 to 651 s each on 16 vCPUs (AMD EPYC, Intel Xeon).", "levels of the glass in our DFT code, once with HSE06 and twice with dielectric-dependent PBE0, 6 runs (102 atoms): 283 to 591 s each on 16 vCPUs (AMD EPYC, Intel Xeon).", "melt and quench of the insulator on the channel with PET-MAD, 10 runs (279 atoms): 979 to 2,187 s each on 16 vCPUs (AMD EPYC, Intel Xeon).", "r²SCAN relaxation of the stack in our DFT code, 10 runs (369 atoms): 374 to 699 s each on 16 vCPUs (AMD EPYC)."]}